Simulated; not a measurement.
{"formula": "Y2RhCuAl4", "space_group": "Amm2", "property": "optical response and colour of a metal", "method": {"name": "r²SCAN", "program": "dft", "known_error": "In our tests on 21 metals, its reflectance near 633 nm missed the measured one by 4 percentage points in the median, but by 19 to 28 in copper, TiN and AuAl₂, and in an earlier test by 38 in VN."}, "notes": ["The spectrum is that of independent particles, without local fields or spin–orbit coupling. The free electrons' damping isn't calculated, but taken as 0.1 eV. The transitions between bands are smeared by 0.1 eV, and their lifetimes, which would smooth peaks and dips, are left out.", "A reflectance is a flat surface's at normal incidence, and the colour is that of its mirror reflection in daylight. They and ε are means over polarisations. The film is free-standing and has that mean ε, and the sunlight is AM1.5G. The sphere is far smaller than the wavelength, and a value for a range is a mean over photon energy.", "The lowest plasmon is taken as the first energy at which ε₁ rises through zero with an ε₂ under 2, or under 5 if that zero is sharp. The strongest peak of energy loss can lie far higher. Over 8 eV ε₁ often grazes zero, so the plasmon can be many eV wide, and another zero could have counted. Its energy hasn't been tested against measurement."], "values": {"unscreened_plasma_energy_of_free_electrons_eV": 3.61, "least_unscreened_plasma_energy_over_polarisations_eV": 2.54, "polarisation_of_plasmon_and_onset": "along b", "lowest_plasmon_eV": 14.74, "interband_onset_eV": null, "reflectance_percent": {"450 nm": 49, "550 nm": 54, "633 nm": 54, "650 nm": 55}, "permittivity_at_633_nm": {"ε1": -1.0, "ε2": 19}, "interband_ε2": {"0.5 eV": 46, "0.75 eV": 32, "1 eV": 23, "1.25 eV": 30, "1.5 eV": 28, "2 eV": 19, "3 eV": 11, "5 eV": 8.1}, "plasmonic_quality_−ε1/ε2_at_633_nm": 0.05, "colour_CIELAB": {"L*": 78, "a*": -1, "b*": 4, "C*": 4}, "sunlight_absorbed_by_an_opaque_piece_percent": 43, "daylight_through_a_10_nm_film_percent": 24, "width_of_hyperbolic_range_eV": 0.0, "absorption_of_a_small_sphere_in_water_um2_per_um3": {"400 to 700 nm": 18, "700 to 1350 nm": 5.0}, "mean_interband_ε2_from_800_to_2500_nm": 30}, "structure": {"cell": {"a": 6.93, "b": 4.139, "c": 10.322}, "sites": [["Y", "2a", 0, 0, 0], ["Y", "2b", 0.5, 0, 0.1292], ["Rh", "2a", 0, 0, 0.2768], ["Cu", "2b", 0.5, 0, 0.8497], ["Al", "4c", 0.196, 0, 0.7186], ["Al", "4c", 0.3071, 0, 0.4116]], "relaxed_in": "r²SCAN", "starting_structure": "a calculated one from the Open Quantum Materials Database"}, "ground_state": {"method": "r²SCAN", "program": "dft", "energy_above_hull_meV_per_atom": 4, "magnetic_order": "none"}, "notes_on_the_results": {"notes": ["The free electrons' plasma energy is 3.61 eV (2.5 along a, 4.7 along b and 3.2 along c). The plasmon is given for light polarised along b, where the crystal conducts best. That polarisation's ε₁ first rises through zero at 2.85 eV, but with an ε₂ of 9.1 that is too damped to count as a plasmon. The lowest zero that is sharp, or has little loss, is the plasmon at 14.74 eV.", "Up to 8 eV, the mean ε₂ of the transitions between bands has a local peak of 32 at 1.4 eV. For light polarised along b, the ε₂ of the transitions between bands is already over 1 at 0.3 eV, the lowest energy that is looked at, so no onset is given. A clear window, in which it stays under 1 just above the plasmon, is looked for only where the plasmon lies under 5 eV.", "At 633 nm, by axis, ε is −1.8 + 22i along a, −3.7 + 17i along b and 2.6 + 19i along c. Depending on the polarisation, it reflects 57% along a, 56% along b and 51% along c, a contrast of 6 points.", "The absorption of a small sphere of it in water has no strong, clear peak between 0.5 and 5 eV, but rises to 63 μm² per μm³ by 5 eV. The sphere's plasmon needs ε₁ near −3.5 and a small ε₂.", "From 2.85 eV to 4.44 eV, ε₁ is negative for one polarisation and positive for another, and that is the widest of several such stretches. But to count as hyperbolic it has to be larger in size than ε₂ in both, and no such range is 0.05 eV wide. Within that stretch it comes nearest at 3.58 eV, where ε is −2.9 + 12i along a, 2.4 + 10i along b and 0.02 + 9.5i along c."]}, "run_times": {"this_property": ["r²SCAN single point with independent-particle optics (8 atoms, 480 k-points, 240-point k-mesh for the optics, 95 bands, k·p interpolation between the k-points): 80 s on 4 vCPUs (AMD EPYC)."]}}